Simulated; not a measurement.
{"material": "amorphous Ge₂₆Ag₇Te₄₃Se₂₄", "nominal_atomic_percent": {"Ag": 7.0, "Ge": 26.0, "Se": 24.0, "Te": 43.0}, "how_its_cells_were_made": "The learned potential PET-MAD-S 1.6 cooled 6 melts of about 100 atoms (starting temperature 900 to 1100 K) at 6.8 to 8.3 K/ps, under 1 GPa and with its pressure corrected to DFT's, to 45% of their starting temperature, and then to 300 K in a few ps. VASP, in r²SCAN+rVV10 without spin, then relaxed each glass's atoms and volume at 0 K. The melts were cooled under a load, which was chosen to bring six trial glasses near their measured densities. So fast a quench leaves more disorder than a real glass has, and the composition may really crystallise or unmix.", "cells": 6, "density": {"method": "The volume that VASP's r²SCAN+rVV10 gave after the learned potential's quench.", "known_error": "It was about 4% under the measured density in 32 chalcogenide glasses and films.", "g_per_cm3": 5.43}, "thermal_conductivity": {"method": "Calculated by the harmonic theory of Allen and Feldman, in r²SCAN+rVV10 without spin, by our plane-wave PAW DFT code. That relaxed each cell's atoms again at its volume, to 0.003 eV/Å, and found its force constants by perturbation theory, at 420 eV and Γ. They were interpolated to 4×4×4 wavevectors, with the long-ranged forces of the Born charges. Those forces are left out in cells 1, 2, 3, 4 and 5, where the filled and empty levels at that k-point, which may be a defect's, lie within 0.5 eV, and the levels there are smeared by 0.05 eV. A mode's diffusivity sums its couplings to the others by the heat flux, and we gave that sum's delta function a Gaussian's standard deviation of 0.32 meV, which is four spacings of the lower half of the modes. The modes have Bose–Einstein statistics, and the structure is frozen at every temperature. Anharmonicity, the long free paths of sound waves, any electrons' heat and a film's interfaces are left out.", "known_error": "It usually reads low, and it failed its check on changes. For about 35 chalcogenide glasses and films at room temperature, it gave a median of about 0.75 of the measured value, and 0.6 to 1.15 for eight in ten. Most bulk selenides read about 0.7, as did Ge₂Sb₂Te₅, the best-measured film, while one laboratory's films and two Te-rich glasses mostly read high. It followed the changes among bulk Ge–Ga–Se glasses, but among like tellurides it did worse than assuming none. Other temperatures are unchecked, and many such glasses soften or crystallise below 600 K.", "numerical_tests": "In tests on about ten chalcogenide cells, another k-point moved the value at 300 K by up to 4%, and the recommended 500 eV by about 1% at most. Leaving out the Born charges' forces lowered it by 2 to 6%. VASP's force constants, with our own sum, gave 7% more in one cell. Twice the atoms moved GeSe₂'s by −1 ± 3%.", "at_300_k_w_per_m_k": 0.146, "its_standard_error_over_the_cells": 0.002, "by_cell_at_300_k_w_per_m_k": {"1": 0.145, "2": 0.141, "3": 0.142, "4": 0.156, "5": 0.146, "6": 0.147}, "thermal_diffusivity_at_300_k_mm2_per_s": 0.112, "by_temperature_w_per_m_k": {"100 K": 0.137, "150 K": 0.143, "200 K": 0.145, "250 K": 0.146, "300 K": 0.146, "400 K": 0.147, "500 K": 0.147, "600 K": 0.147}}, "minimum_thermal_conductivity": {"method": "Cahill and Pohl's formula, for comparison, with the speeds of sound from Voigt's averages of VASP's r²SCAN+rVV10 elastic constants. For those a learned potential proposed how the ions follow a strain.", "known_error": "It reads high. For about 35 chalcogenides, the value at 300 K was a median 1.3 times the measured one, and 1.1 to 2.1 for eight in ten. Such cells' Young's moduli average about 14% under the measured ones, so the speeds are probably a little low.", "longitudinal_and_transverse_speeds_km_per_s": [2.5, 1.35], "at_300_k_w_per_m_k": 0.29, "at_high_temperature_w_per_m_k": 0.3}, "thermodynamics": {"method": "Our harmonic sums over the same r²SCAN+rVV10 modes of our DFT code, at constant volume.", "known_error": "They weren't checked against measurements. They leave out anharmonicity, expansion, the glass transition and the configurational entropy.", "heat_capacity_j_per_g_k": {"100 K": 0.191, "150 K": 0.218, "200 K": 0.23, "250 K": 0.236, "300 K": 0.24, "400 K": 0.244, "500 K": 0.246, "600 K": 0.247}, "vibrational_entropy_at_300_k_j_per_k_and_mole_of_atoms": 45.4, "zero_point_energy_mev_per_atom": 21.8}, "vibrations": {"method": "Our sums over the same harmonic r²SCAN+rVV10 modes and Allen–Feldman diffusivities of our DFT code, with the cells pooled. A participation ratio is 1 where all atoms share a mode's energy equally.", "known_error": "They weren't checked against measurements. In four cells of various glasses, VASP's wavenumbers agreed within about 5 cm⁻¹ (root mean square). So small a cell describes the lowest band poorly, and overstates a localised mode's participation ratio.", "columns": ["per cent of the modes", "their mean diffusivity in mm²/s", "per cent of the conductivity at 300 K", "their mean participation ratio at Γ", "per cent of the infrared intensity at Γ, by the Born charges of cell 6"], "by_wavenumber_per_cm": {"0 to 20": [2.3, 0.494, 10.6, 0.31, 0.2], "20 to 40": [10.8, 0.256, 25.6, 0.38, 2.8], "40 to 60": [13.9, 0.201, 25.7, 0.46, 4.3], "60 to 80": [13.9, 0.147, 18.7, 0.45, 7.4], "80 to 100": [10.8, 0.098, 9.7, 0.38, 7.4], "100 to 120": [7.6, 0.056, 3.8, 0.27, 6.5], "120 to 140": [6.4, 0.036, 2.1, 0.2, 6.2], "140 to 160": [6.6, 0.022, 1.3, 0.14, 7.2], "160 to 180": [5.1, 0.015, 0.7, 0.1, 5.7], "180 to 200": [4.3, 0.014, 0.5, 0.08, 8.4], "200 to 220": [4.8, 0.013, 0.5, 0.08, 14.7], "220 to 240": [5.2, 0.009, 0.4, 0.07, 9.8], "240 to 260": [3.4, 0.008, 0.2, 0.06, 8.2], "260 to 280": [3.3, 0.008, 0.2, 0.06, 8.6], "280 to 300": [1.5, 0.005, 0.1, 0.04, 2.6], "300 to 320": [0.1, 0.0, 0.0, 0.03, 0.0]}}, "run_times": ["r²SCAN+rVV10 relaxation, perturbation theory and Allen–Feldman sums in our DFT code, 5 runs (99 to 101 atoms): 3,440 to 4,391 s each on 16 vCPUs (AMD EPYC).", "r²SCAN+rVV10 relaxation, perturbation theory with a field and Allen–Feldman sums in our DFT code (101 atoms): 4,518 s on 16 vCPUs (Intel Xeon)."]}